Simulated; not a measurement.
{"formula": "Ru2MnGe", "space_group": "Fm-3m", "property": "magnetic ground state among collinear orders", "method": {"name": "r²SCAN", "program": "dft", "known_error": "On metals of V to Ni other than oxides and halides in our tests, it told rightly whether a magnet has a net moment or is an antiferromagnet in 82 of 96, made strong magnets' net moments 14% too large on average, and gave moments to 13 of 22 that have no magnetic order."}, "notes": ["The moments are spins alone, and a site's is that within a sphere whose radius is about 0.4 of its atom's shortest bond.", "r²SCAN can give a metal moments that are too large, or that the real one lacks, and can choose the wrong order."], "caution": "Some of these results are doubtful; see the notes after them.", "values": {"magnetic_order": "antiferromagnetic", "kind_of_order_is_decided_in_this_method": true, "net_moment_μB_per_formula_unit": 0.0, "site_moments_μB": {"Ru": [0.07, -0.07], "Mn": [3.37, -3.37]}, "list_of_orders": [{"order": "the ground state's order (spins opposed in half of the Mn–Mn pairs at 4.22 Å and all at 5.97 Å)", "energy_meV_per_magnetic_atom": -73}, {"order": "parallel spins", "energy_meV_per_magnetic_atom": 0}, {"order": "spins opposed in 2/3 of the Mn–Mn pairs at 4.22 Å and none at 5.97 Å", "energy_meV_per_magnetic_atom": 33}, {"order": "spins opposed in 2/3 of the Mn–Mn pairs at 4.22 Å and 1/3 at 5.97 Å", "energy_meV_per_magnetic_atom": 57}]}, "structure": {"cell": {"a": 5.971}, "sites": [["Ru", "8c", 0.25, 0.25, 0.25], ["Mn", "4a", 0, 0, 0], ["Ge", "4b", 0.5, 0.5, 0.5]], "relaxed_in": "r²SCAN", "starting_structure": "a calculated one from the Materials Cloud three-dimensional crystals database, as copied in the data set Massive Atomic Diversity"}, "ground_state": {"method": "r²SCAN", "program": "dft", "energy_above_hull_meV_per_atom": 0}, "notes_on_the_results": {"notes": ["By their coarse meshes of k-points, the list's energies can be several meV off.", "Spins are opposed in half of the Mn–Mn pairs at 4.22 Å and in all at 5.97 Å. The spins form alternating (111) layers, 3.4 Å apart.", "This is the lowest state found from four collinear starts. The list's distances and energies, per Mn, are from rougher runs with fewer k-points, on the structure relaxed from parallel spins. With the two compared states relaxed and with the full k-points, this state lies 77 meV per Mn below parallel spins.", "In its magnetic order, a distortion shifts atoms by up to 0.01 Å, which is averaged out in the structure that is given."]}}